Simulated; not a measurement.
{"formula": "SrCdOS", "space_group": "P6_3mc", "property": "lattice thermal conductivity", "of": {"temperature_K": 600}, "method": {"name": "the phonons' Boltzmann equation with three-phonon, four-phonon and isotope scattering, and wave-like tunnelling between branches, on forces from r²SCAN", "program": "The DFT code, phono3py 4.13 and FourPhonon 1.3, with our own scripts for the force constants", "known_error": "In our tests near 300 K, some in PBEsol, crystals that were too anharmonic for this method or had imaginary modes came out at 0.3 to 4 times the measured value."}, "notes": ["The crystal is taken as perfectly ordered, and any mixing of its elements on one kind of site, as in a solid solution, would usually lower the conductivity, and greatly if their masses differ widely.", "Wavevectors q are in the reciprocal axes of the conventional cell.", "The remaining notes are on the crystal's structure and ground state.", "The gap of an oxide of Zn, Cd, In or tetravalent Sn in r²SCAN is often half the real one."], "caution": "Some of these results are doubtful; see the notes after them.", "structure": {"cell": {"a": 4.03, "c": 12.288}, "sites": [["Sr", "2b", "1/3", "2/3", 0], ["Cd", "2a", 0, 0, 0.2336], ["O", "2a", 0, 0, 0.0612], ["S", "2b", "1/3", "2/3", 0.3217]], "relaxed_in": "r²SCAN", "starting_structure": "a calculated one from the Open Quantum Materials Database"}, "values": {"conductivity_W_per_m_K": null}, "ground_state": {"method": "r²SCAN", "program": "dft", "energy_above_hull_meV_per_atom": 0, "magnetic_order": "none"}, "notes_on_the_results": {"notes": ["The conductivity isn't settled, since in displacements as large as thermal motion's at 600 K the cubic forces are 33.1% of the harmonic ones, and we trust force constants of the lattice at rest only up to 30%. Its phonons' widths are on average 5.5% of their frequencies. The fitted force constants give no imaginary phonon.", "The solution itself came to 2.23 W/(m K), as a mean over directions. That and the figures below may be far off, and count as no values. In our tests, crystals that were too anharmonic mostly came out at 0.4 to 0.9 times their measured conductivities, but CuI at 4 times. The force constants were fitted to the forces in 108 randomly displaced supercells, with Born charges found by perturbation theory with r²SCAN.", "By direction, the solution came to 2.38 W/(m K) in the plane of a and b, and 1.93 along c.", "The heat capacity is 1.87 MJ/(m³ K). In displacements as large as classical thermal motion's, the cubic forces are 33% of the harmonic ones. The strongest bonds set that figure, which says little of a loosely held atom. Over all the modes, most of which carry little heat, the phonons' widths are on average 5.5% of their frequencies. Four-phonon collisions make 18% of the scattering of those that carry the heat.", "Half of the heat is carried by phonons below 50 cm⁻¹, and nine tenths below 153, in a spectrum that reaches 539 and whose widest gap runs from 381 to 456. Half is carried by free paths of over 10 nm, in modes that hold 1.9% of the heat capacity. Half is carried by phonons that are faster than 2.3 km/s, and half by those that live longer than 4.5 ps. These medians follow whichever modes still carry the heat, so more scattering can raise them.", "By frequency, in steps of 50 cm⁻¹ from zero, the shares of the heat are 49, 28, 13, 3, 1, 1 and 2%, with 4% above 350. By branch, counted from the lowest at each wavevector, the first 6 carry 21, 17, 16, 3, 8 and 2%, and the other 18 together 32%.", "These are the 8 modes with the largest shares of the heat on this mesh of 1,445 wavevectors, each with its number of equivalent wavevectors, its frequency, speed and lifetime, and their joint share: branch 1 at q = (1/17, 0, 1/5), ×12, 16 cm⁻¹, 2.3 km/s, 67 ps, 5.3%; branch 3 at q = (1/17, 0, 0), ×6, 26 cm⁻¹, 4.5 km/s, 24 ps, 4.1%; branch 1 at q = (1/17, 0, 0), ×6, 13 cm⁻¹, 2.3 km/s, 84 ps, 3.8%; branch 3 at q = (1/17, 0, 1/5), ×12, 35 cm⁻¹, 4.5 km/s, 12 ps, 3.5%; branch 3 at q = (0, 0, 1/5), ×2, 23 cm⁻¹, 4.2 km/s, 56 ps, 3.0%; branch 2 at q = (1/17, 0, 1/5), ×12, 18 cm⁻¹, 2.3 km/s, 31 ps, 2.4%; branch 2 at q = (1/17, 0, 0), ×6, 14 cm⁻¹, 2.5 km/s, 39 ps, 2.1%; branch 5 at q = (1/17, 0, 2/5), ×12, 51 cm⁻¹, 3.9 km/s, 8.1 ps, 1.5%. The modes nearest Γ also stand for the longer waves that the mesh misses, so their shares, and those of the lowest frequencies, depend on the mesh. The four-phonon rates are sampled at random, so the lifetime and share of a mode that is scattered mostly that way can be far off.", "It would be 24% higher without four-phonon scattering, the same with one isotope of each element, and 2% lower by relaxation times, which treat every collision as resisting the flow. Tunnelling between modes gives 6% of it, or 0.13 W/(m K), which is left out of the shares of the heat above. Our own correction for the longest sound waves, which phono3py's mesh samples poorly, gives 10% of the conductivity. In grains of 100 nm, whose walls scatter every phonon, it is 1.75 W/(m K), or 78% as much. That includes 0.13 W/(m K) of tunnelling, which was calculated again with the walls' scattering added to the modes' widths. Of the heat in those grains, tunnelling aside, half is carried below 65 cm⁻¹ and nine tenths below 175, and the lowest three branches carry 44%. With tunnelling, the conductivity within such a grain is 1.96 W/(m K) along a, 1.96 along b and 1.31 along c. Tunnelling isn't calculated again for the mean values without four-phonon scattering and with one isotope of each element, but is held at 0.13 W/(m K).", "By the fitted force constants, the lowest optical mode at Γ is 51 cm⁻¹, moving the atoms mostly perpendicular to c, with 82% of its kinetic energy on Cd and 15% on S; and the lowest mode of the waves that double the cell, at A, is 31 cm⁻¹, moving the atoms mostly perpendicular to c, with 51% of its kinetic energy on Cd, 32% on Sr and 12% on S. Under 40 cm⁻¹ the fit can be off by tens of cm⁻¹, and can hide a weak instability. A mode can be low because its atoms are heavy, so these shares needn't show which atom is held most loosely.", "At 600 K its phonons are strongly damped. Heat then also shifts their frequencies, which is left out, and can change the value by a third or more.", "A separate calculation of its harmonic spectrum, by frozen waves, found no imaginary mode at its own wavevectors."]}, "run_times": {"this_property": ["Drawing of randomly displaced supercells: 1 s on 4 vCPUs (AMD EPYC).", "r²SCAN single point, 110 runs: from 6 s (24 atoms, 4 k-points) to 32 s (40 atoms, 4 k-points) on 4 vCPUs, summing to 32 min.", "r²SCAN single point, 2 runs (40 atoms, 10 k-points): 13 to 14 s each on 16 vCPUs (Intel Xeon).", "r²SCAN DFPT permittivity and Born charges with their ground state (8 atoms, 147 k-points, further k-points of its own for the field's response): 28 s on 16 vCPUs (Intel Xeon).", "phono3py and FourPhonon, phonon Boltzmann transport with three-phonon scattering and randomly sampled four-phonon processes, after a fit of force constants to given forces (8 atoms, 1,445 three-phonon q-points): 2.9 min on 16 vCPUs (AMD EPYC).", "Together these used 3.1 vCPU-hours."]}}